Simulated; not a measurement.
{"formula": "Tl2PuSe3", "space_group": "C2/m", "property": "Bader charges", "method": {"name": "r²SCAN+rVV10, with Bader's analysis of the density", "program": "our DFT code", "known_error": "In our tests on over 100 crystals, our DFT code's and VASP's mean charges of an element differed by 0.01 e in the median, and by about 0.3 e at most, in perchlorates, where our DFT code's match a calculation with all the electrons."}, "notes": ["Sites are numbered by element in the order of the structure's list, and are given only where an element's atoms differ by 0.05 e or more.", "A Bader charge is not an oxidation state: in a salt it's usually smaller, and in an alloy it also counts how the atoms share the space.", "Our own script averages the atoms' charges, and gives any maximum of the density on a bond between two like atoms of a non-metal or metalloid to those atoms.", "The values leave out spin–orbit coupling.", "The remaining notes are on the crystal's structure and ground state.", "A partly filled 5f shell has several states in r²SCAN, and a calculation can end in one that is up to 0.1 eV per atom above the lowest, with another gap and another ranking of the magnetic orders.", "r²SCAN puts the filled 5f levels of plutonium too high and the empty ones too low, so the real gap may be much wider than r²SCAN's.", "r²SCAN+rVV10 can choose the wrong magnetic order, or give one to a crystal that really has none."], "caution": "The crystal's structure or ground state is in some doubt; see the notes after the results.", "structure": {"cell": {"a": 7.564, "b": 12.654, "c": 7.826, "beta": 107.29}, "sites": [["Tl", "2a", 0, 0, 0], ["Tl", "2d", 0, 0.5, 0.5], ["Tl", "4g", 0, 0.3481, 0], ["Pu", "4h", 0, 0.1694, 0.5], ["Se", "4i", 0.1963, 0, 0.7015], ["Se", "8j", 0.2381, 0.1866, 0.2795]], "relaxed_in": "r²SCAN+rVV10", "starting_structure": "a calculated one from the Alexandria database"}, "values": {"mean_charges_e": {"Tl": 0.54, "Pu": 1.8, "Se": -0.96}, "charges_of_unlike_sites_e": {"Tl1": 0.56, "Tl2": 0.5, "Tl3": 0.56}, "mean_basin_volumes_Å3": {"Tl": 30.5, "Pu": 20.6, "Se": 32.4}}, "ground_state": {"method": "r²SCAN+rVV10", "program": "our DFT code", "energy_above_hull_meV_per_atom": 15, "magnetic_order": "antiferromagnetic"}, "notes_on_the_results": {"notes": ["The remaining notes are on the crystal's structure and ground state.", "The ground state's moments on plutonium are the spins alone, without the orbital moments that spin–orbit coupling brings. The real moments on plutonium, and their order, may be quite different, or they may vanish.", "The ground state's band edges weren't searched for again with spin–orbit coupling, so its gap with that may be too wide."]}, "run_times": {"this_property": ["Our DFT code, r²SCAN+rVV10 single point with Bader charges (24 atoms, 147 k-points, spin-polarised): 9.3 min on 16 vCPUs (Intel Xeon)."]}}